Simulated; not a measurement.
{"formula": "Y6SbAs2P3", "space_group": "C2/m", "property": "optical response and colour of a metal", "method": {"name": "r²SCAN", "program": "dft", "known_error": "In our tests on 21 metals, its reflectance near 633 nm missed the measured one by 4 percentage points in the median, but by 19 to 28 in copper, TiN and AuAl₂, and in an earlier test by 38 in VN."}, "notes": ["The spectrum is that of independent particles, without local fields or spin–orbit coupling. The free electrons' damping isn't calculated, but taken as 0.1 eV. The transitions between bands are smeared by 0.1 eV, and their lifetimes, which would smooth peaks and dips, are left out.", "A reflectance is a flat surface's at normal incidence, and the colour is that of its mirror reflection in daylight. They and ε are means over polarisations. The film is free-standing and has that mean ε, and the sunlight is AM1.5G. The sphere is far smaller than the wavelength, and a value for a range is a mean over photon energy.", "The lowest plasmon is taken as the first energy at which ε₁ rises through zero with an ε₂ under 2, or under 5 if that zero is sharp. The strongest peak of energy loss can lie far higher. Over 8 eV ε₁ often grazes zero, so the plasmon can be many eV wide, and another zero could have counted. Its energy hasn't been tested against measurement."], "structure": {"cell": {"a": 17.949, "b": 4.101, "c": 8.253, "beta": 103.42}, "sites": [["Y", "4i", 0.1666, 0, 0.5865], ["Y", "4i", 0.1729, 0, 0.0834], ["Y", "4i", 0.4989, 0, 0.266], ["Sb", "2a", 0, 0, 0], ["As", "4i", 0.333, 0, 0.6656], ["P", "2c", 0, 0, 0.5], ["P", "4i", 0.3338, 0, 0.1681]], "relaxed_in": "r²SCAN", "starting_structure": "a calculated one from the Alexandria database"}, "values": {"unscreened_plasma_energy_of_free_electrons_eV": 1.82, "polarisation_of_plasmon_and_onset": "none, as they are those of the mean ε", "lowest_plasmon_eV": 16.09, "interband_onset_eV": null, "reflectance_percent": {"450 nm": 34, "550 nm": 35, "633 nm": 36, "650 nm": 37}, "permittivity_at_633_nm": {"ε1": 7.8, "ε2": 10}, "interband_ε2": {"0.5 eV": 3.1, "0.75 eV": 1.7, "1 eV": 7.3, "1.25 eV": 11, "1.5 eV": 12, "2 eV": 9.8, "3 eV": 8.6, "5 eV": 8.8}, "colour_CIELAB": {"L*": 66, "a*": 1, "b*": 1, "C*": 1}, "sunlight_absorbed_by_an_opaque_piece_percent": 63, "daylight_through_a_10_nm_film_percent": 41, "width_of_hyperbolic_range_eV": 0.0, "absorption_of_a_small_sphere_in_water_um2_per_um3": {"400 to 700 nm": 12, "700 to 1350 nm": 4.4}, "mean_interband_ε2_from_800_to_2500_nm": 7.1}, "ground_state": {"method": "r²SCAN", "program": "dft", "energy_above_hull_meV_per_atom": 28, "magnetic_order": "none"}, "notes_on_the_results": {"notes": ["The mean ε₁ first rises through zero at 0.52 eV, but with an ε₂ of 5.0 that is too damped to count as a plasmon. With such a loss a zero counts only if its width is under a fifth of its energy, and this one's width is 0.15 eV, which depends on the assumed damping. The lowest zero that is sharp, or has little loss, is the plasmon at 16.09 eV.", "Up to 8 eV, the mean ε₂ of the transitions between bands has local peaks of 12 at 1.4 eV, 10 at 3.5 eV and 7.6 at 7.8 eV. It is already over 1 at 0.3 eV, the lowest energy that is looked at, so no onset is given. A clear window, in which it stays under 1 just above the plasmon, is looked for only where the plasmon lies under 5 eV.", "At 633 nm, depending on the polarisation, the reflectance runs from 35 to 37%, a contrast of 2 points.", "The absorption of a small sphere of it in water has no strong, clear peak between 0.5 and 5 eV, but rises to 44 μm² per μm³ by 5 eV. The sphere's plasmon needs ε₁ near −3.5 and a small ε₂.", "From 0.50 eV to 0.55 eV, ε₁ is negative for one polarisation and positive for another. But to count as hyperbolic it has to be larger in size than ε₂ in both, and no such range is 0.05 eV wide. Within that stretch it comes nearest at 0.52 eV, where ε is −2.3 + 7.3i along b and 1.7 + 3.4i at 27° from a."]}, "run_times": {"this_property": ["r²SCAN single point with independent-particle optics (12 atoms, 240 k-points, 120-point k-mesh for the optics, 176 bands, k·p interpolation between the k-points): 48 s on 16 vCPUs (AMD EPYC)."]}}